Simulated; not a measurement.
{"formula": "La3Pt4As2", "space_group": "C2/m", "property": "plasma frequency and Fermi velocity", "method": {"name": "r²SCAN", "program": "The DFT code and BoltzTraP2 26.3.1", "known_error": "In our tests on 28 metals, its plasma frequencies missed the measured ones by 13% in the median and were mostly too high, most of all in the magnets Fe and FeSn, at 1.7 and 2.6 times the measured."}, "notes": ["BoltzTraP2 interpolated the bands from 314 irreducible k-points. The sums over the Fermi surface are at 300 K, without spin–orbit coupling. The plasma frequency is Drude's, unscreened. All electrons are taken to have one mean free path λ, which isn't calculated. Correlations that make electrons heavier are left out."], "values": {"plasma_frequency_eV": 3.11, "rms_fermi_velocity_1e5_m_per_s": 4.97, "resistivity_times_mean_free_path_1e-16_ohm_m2": 26.2, "lowest_plasma_frequency_eV": 1.16, "highest_plasma_frequency_eV": 4.65, "resistivity_times_mean_free_path_along_best_axis_1e-16_ohm_m2": 12.0, "resistivity_times_mean_free_path_along_worst_axis_1e-16_ohm_m2": 146}, "structure": {"cell": {"a": 11.249, "b": 4.315, "c": 8.776, "beta": 106.46}, "sites": [["La", "2a", 0, 0, 0], ["La", "4i", 0.3363, 0, 0.3336], ["Pt", "4i", 0.0544, 0, 0.3837], ["Pt", "4i", 0.2818, 0, 0.9317], ["As", "4i", 0.3896, 0, 0.7187]], "relaxed_in": "r²SCAN", "starting_structure": "a calculated one from the Alexandria database"}, "ground_state": {"method": "r²SCAN", "program": "dft", "energy_above_hull_meV_per_atom": 40, "magnetic_order": "none"}, "notes_on_the_results": {"notes": ["The plasma frequency is 4.65 eV along b, 2.45 at 9° from [10−1] and 1.16 at 6° from [101], with a root mean square of 3.11. On their own k-mesh, these sums have 0.34 states per eV and atom at the Fermi level.", "The resistivity times λ is 12.0 × 10⁻¹⁶ Ω m² along b, 40.7 at 8° from [10−1] and 146 at 7° from [101], with a harmonic mean of 26.2."]}, "run_times": {"this_property": ["r²SCAN single point with band energies, 3 runs (9 atoms, 240 k-points): from 14 s (bands at 128 k-points) to 23 s (bands at 314 k-points) on 16 vCPUs (AMD EPYC), summing to 59 s.", "BoltzTraP2, band interpolation and Boltzmann transport, 2 runs (9 atoms, 5 bands): 4 s (128 irreducible k-points) and 4 s (314 irreducible k-points) on 4 vCPUs (AMD EPYC).", "Together these used 16 vCPU-minutes."]}}